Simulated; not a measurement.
{"conductor": "NiAl (CsCl type)", "space_group": "Pm-3m (221)", "shape": "a free-standing (100) film with both faces ending in Al", "atoms_in_the_bare_cut's_repeat": "Al3Ni2", "cover_on_the_upper_face": "Cl", "nominal_thickness_nm_at_r²SCAN's_lattice": 0.72, "series": ["The (100) films of NiAl (CsCl type) with both faces ending in Al, with Cl on the upper face", "Covers on the 0.72 nm (100) film of NiAl (CsCl type) with both faces ending in Al"], "about": "The ballistic conductance counts the channels that are open along the current, with the atoms at rest. It's the most that this perfect periodic structure could pass, with ideal contacts, and isn't a resistivity: a real line conducts far less once it's longer than a mean free path, and roughness can scatter its surface's states most.", "method": "Plane-wave PAW DFT in VASP, in r²SCAN, PBEsol and RPBE, at 450 eV, with the datasets Al, Cl and Ni, about 13 Å of vacuum and no dipole correction. The structure is r²SCAN's, and in PBEsol and RPBE it's scaled evenly to that method's own bulk volume, without being relaxed again. The self-consistent run, which gives the work function, has a Gaussian smearing of 0.06 eV, and k-points that span 60 Å or more. In its fixed potential we took the bands and their slopes at 630 k-points in r²SCAN, on a mesh that is 3 times as fine near the Fermi level. Our own script then continued each level linearly across its cell of that mesh, found the chemical potential at 300 K, and averaged the number of open channels over the electrons' energies. The bulk's values are calculated likewise, along the same direction. The nominal thickness is that of a layer that holds the conductor's atoms at the bulk's mean volume for an atom. The adsorption energy is over the bare film and half of a molecule of Cl2, at 0 K and with no zero-point energy, so a negative one binds. 1 fΩ m² is 10⁻¹⁵ Ω m², and one quantum is 77.5 µS.", "structure_found_by": "It's a flat cut through the crystal. It keeps r²SCAN's bulk lattice along its plane, in the shortest repeat. PBEsol relaxed all its atoms, both as cut and from a shaken start with no symmetry. The shaken one ended no lower, to within 4 meV, so r²SCAN then relaxed the other. Longer repeats and other packings weren't searched, so it needn't be the lowest form, and a real film might reconstruct or break up. One Cl atom in each 2 of those repeats was then set on the upper face at 6 places in turn, and the whole film was shaken and relaxed in PBEsol. Those ended up to 0.07 eV apart, and r²SCAN relaxed the lowest, in any symmetry that it nearly had and that cost it no energy. It did the same for the next that was over 0.02 eV higher, and this is the lower of the two. Other coverages, other orders and starts beneath the face weren't tried. The cover has one atom in every 2 repeats of the bare film, or 6.1 per nm². It's perfectly ordered, so it changes the bands but scatters nothing. Its atoms lie 4.0 Å apart, in rows that are 4.0 Å apart and run at 45° to [010] and 0° to [011]. r²SCAN's relaxation has 0.1 eV of smearing, and k-points that span 40 Å or more. With those it also tried a start with parallel moments and one with mixed signs. No moment of 0.1 μB stayed that lowers the cell by 3 meV, so the final runs start with no spin. r²SCAN was also searched again with its final run's settings, from parallel and mixed moments, and the lowest settled state is taken if it's over 3 meV lower, in that method alone and with no further relaxation. The bare film, with which it's compared, is magnetic in r²SCAN.", "tests": "Our sums gave free electrons' exact conductance within 1% in one, two and three dimensions, but they can miscount at a node or a small gap, usually upwards, unless the mesh there is very fine. Several metals' bulk conductances are within about 1% of those that a second code, our DFT code, gave by another method, and CoSi's and CuAl2's within 3%. A finer mesh moved most tested bulks' by at most about 1%. In seven films, of Cu, Ru, Mo, NiAl, MoP, CoSi and NbAs, a cutoff of 600 eV, 5 Å more vacuum, denser k-points or a finer mesh for the bands moved r²SCAN's conductance by at most 1.1%, its excess energy by 0.4% and its work function by 0.03 eV (0.7%). ", "lab_check": "The conductance hasn't been checked against measurements. The work functions missed our check, on 24 clean faces of ten elements, in films of 1.5 nm or more, against Derry, Kern and Worth's recommended values (as arXiv:1902.07811 quotes them). On average r²SCAN's were 0.28 eV (5.9%) off, PBEsol's 0.20 eV (4.2%) and RPBE's 0.41 eV (8.7%), mostly too low, where our mark was 5%. Their changes between faces were 38 to 43% off, against a mark of 35%, though about 89% had the right sign.", "doubts": ["Some of these results are doubtful; see the notes after them."], "results": {"r²SCAN": {"ballistic_conductance_along": {"[010]": {"in_quanta_of_2e2_over_h_per_nm_of_width": 6.98, "per_area_of_the_cross_section_per_fOhm_m2": 0.756, "the_bulk's_per_fOhm_m2": 0.988, "over_the_bulk's": 0.765, "over_the_bare_film's": 0.672, "quanta_with_the_chemical_potential_shifted_by_eV": {"-0.2": 8.81, "-0.1": 7.55, "+0.1": 7.89, "+0.2": 8.45}, "conductivity_over_the_bulk's_if_all_states_had_one_lifetime": 0.838}, "[011]": {"in_quanta_of_2e2_over_h_per_nm_of_width": 7.36, "per_area_of_the_cross_section_per_fOhm_m2": 0.797, "the_bulk's_per_fOhm_m2": 1.03, "over_the_bulk's": 0.776, "over_the_bare_film's": 0.699, "quanta_with_the_chemical_potential_shifted_by_eV": {"-0.2": 8.96, "-0.1": 7.87, "+0.1": 8.36, "+0.2": 9.05}, "conductivity_over_the_bulk's_if_all_states_had_one_lifetime": 0.838}}, "density_of_states_at_the_chemical_potential_per_eV_and_atom_of_the_conductor": 0.307, "the_bulk's_density_of_states": 0.391, "mean_of_the_two_faces'_work_functions_eV": 4.7, "adsorption_energy_eV_per_atom": -2.93}, "PBEsol": {"lengths_scaled_by": 1.0003, "ballistic_conductance_along": {"[010]": {"in_quanta_of_2e2_over_h_per_nm_of_width": 7.45, "per_area_of_the_cross_section_per_fOhm_m2": 0.807, "the_bulk's_per_fOhm_m2": 0.995, "over_the_bulk's": 0.811, "over_the_bare_film's": 0.642, "quanta_with_the_chemical_potential_shifted_by_eV": {"-0.2": 9.15, "-0.1": 7.97, "+0.1": 8.25, "+0.2": 8.71}, "conductivity_over_the_bulk's_if_all_states_had_one_lifetime": 0.855}, "[011]": {"in_quanta_of_2e2_over_h_per_nm_of_width": 7.82, "per_area_of_the_cross_section_per_fOhm_m2": 0.846, "the_bulk's_per_fOhm_m2": 1.03, "over_the_bulk's": 0.821, "over_the_bare_film's": 0.656, "quanta_with_the_chemical_potential_shifted_by_eV": {"-0.2": 9.24, "-0.1": 8.24, "+0.1": 8.7, "+0.2": 9.32}, "conductivity_over_the_bulk's_if_all_states_had_one_lifetime": 0.855}}, "density_of_states_at_the_chemical_potential_per_eV_and_atom_of_the_conductor": 0.399, "the_bulk's_density_of_states": 0.401, "mean_of_the_two_faces'_work_functions_eV": 4.7, "adsorption_energy_eV_per_atom": -2.68}, "RPBE": {"lengths_scaled_by": 1.0186, "ballistic_conductance_along": {"[010]": {"in_quanta_of_2e2_over_h_per_nm_of_width": 7.6, "per_area_of_the_cross_section_per_fOhm_m2": 0.809, "the_bulk's_per_fOhm_m2": 0.966, "over_the_bulk's": 0.837, "over_the_bare_film's": 0.646, "quanta_with_the_chemical_potential_shifted_by_eV": {"-0.2": 9.24, "-0.1": 8.27, "+0.1": 8.21, "+0.2": 8.56}, "conductivity_over_the_bulk's_if_all_states_had_one_lifetime": 0.876}, "[011]": {"in_quanta_of_2e2_over_h_per_nm_of_width": 7.94, "per_area_of_the_cross_section_per_fOhm_m2": 0.844, "the_bulk's_per_fOhm_m2": 0.997, "over_the_bulk's": 0.847, "over_the_bare_film's": 0.66, "quanta_with_the_chemical_potential_shifted_by_eV": {"-0.2": 9.28, "-0.1": 8.44, "+0.1": 8.62, "+0.2": 9.13}, "conductivity_over_the_bulk's_if_all_states_had_one_lifetime": 0.876}}, "density_of_states_at_the_chemical_potential_per_eV_and_atom_of_the_conductor": 0.453, "the_bulk's_density_of_states": 0.425, "mean_of_the_two_faces'_work_functions_eV": 4.69, "adsorption_energy_eV_per_atom": -2.54}}, "agreement_on_the_conductance_per_area": {"[010]": {"range_across_methods_as_percent_of_their_mean": 7, "it_is": "below the bulk's in every method"}, "[011]": {"range_across_methods_as_percent_of_their_mean": 6, "it_is": "below the bulk's in every method"}}, "inside_the_film": {"about": "In r²SCAN. The shares of the conductance along [010] weigh each state by its projections on the atoms' spheres, which favour d orbitals.", "layers": 5, "spacings_of_the_top_layers_in_the_bulk_and_here_A": [[1.431, 1.315], [1.431, 1.514], [1.431, 1.495]], "the_cover": {"atoms_per_nm2": 6.1, "height_over_the_conductor's_highest_atom_A": 2.15, "bonds_within_1.25_times_its_shortest_A": {"Al": [2.15]}, "percent_of_the_conductance": 1.6}, "percent_of_the_conductance_by_layer_from_the_top": [["Al2", 4.5], ["Ni2", 41.5], ["Al2", 3.8], ["Ni2", 42.3], ["Al2", 6.2]]}, "structure_in_r²SCAN": {"repeat_A": [[2.8616, 2.8616, 0.0], [-2.8616, 2.8616, 0.0]], "currents'_directions": {"[010]": [1.0, 0.0, 0.0], "[011]": [0.707, 0.707, 0.0]}, "atoms_A": [["Al", 1.443, 1.435, 7.518], ["Ni", 2.874, 2.866, 8.821], ["Al", 1.443, 1.435, 10.34], ["Ni", 2.874, 2.866, 11.83], ["Al", 1.443, 1.435, 13.255], ["Al", 1.443, 4.297, 7.494], ["Ni", 2.874, 5.728, 8.821], ["Al", 1.443, 4.297, 10.293], ["Ni", 2.874, 5.728, 11.83], ["Al", 1.443, 4.297, 13.036], ["Cl", 1.443, 1.435, 15.404]]}, "notes_on_the_results": {"doubts": ["Of the bare film. It has moments in r²SCAN, unlike the bulk in these runs. r²SCAN tends to overestimate a metal's moments, so they may be too large or spurious.", "Of the bare film. Only r²SCAN's values are of a state with spin, as the other methods' final runs have none, which is part of their spread.", "Of the bare film. ", "Of the bare film. In r²SCAN its moments gain under 5 meV, and weren't checked on denser k-points, so the state with no spin may be as low.", "Of the bare film. In r²SCAN two starts ended in different states of the spins. "]}, "run_times": ["r²SCAN relaxation of a bulk crystal, in VASP, 4 runs (1 to 2 atoms): 11 to 28 s each on 16 vCPUs (AMD EPYC).", "r²SCAN bands of a bulk crystal, in VASP (2 atoms): 209 s on 16 vCPUs (AMD EPYC).", "PBEsol relaxation of a bulk crystal, in VASP, 4 runs (1 to 2 atoms): 6 to 8 s each on 16 vCPUs (AMD EPYC).", "PBEsol bands of a bulk crystal, in VASP (2 atoms): 84 s on 16 vCPUs (AMD EPYC).", "RPBE relaxation of a bulk crystal, in VASP, 4 runs (1 to 2 atoms): 6 to 10 s each on 16 vCPUs (AMD EPYC).", "RPBE bands of a bulk crystal, in VASP (2 atoms): 85 s on 16 vCPUs (AMD EPYC).", "PBEsol relaxation of a film, in VASP, 10 runs (5 to 11 atoms): 28 to 831 s each on 16 vCPUs (AMD EPYC, Intel Xeon).", "r²SCAN relaxation of a film, in VASP, 3 runs (5 to 11 atoms): 66 to 348 s each on 16 vCPUs (AMD EPYC, Intel Xeon).", "r²SCAN single point of a film, in VASP, 13 runs (5 to 11 atoms): 75 to 1,416 s each on 16 vCPUs (AMD EPYC, Intel Xeon).", "r²SCAN bands of a film, in VASP, 3 runs (5 to 11 atoms): 897 to 2,176 s each on 16 vCPUs (AMD EPYC, Intel Xeon).", "r²SCAN single point of a bulk crystal, in VASP, 2 runs (1 to 2 atoms): 20 to 59 s each on 16 vCPUs (AMD EPYC).", "PBEsol bands of a film, in VASP, 2 runs (5 to 11 atoms): 437 to 1,831 s each on 16 vCPUs (AMD EPYC).", "PBEsol single point of a bulk crystal, in VASP, 2 runs (1 to 2 atoms): 5 to 14 s each on 16 vCPUs (AMD EPYC).", "RPBE bands of a film, in VASP, 2 runs (5 to 11 atoms): 457 to 1,086 s each on 16 vCPUs (AMD EPYC, Intel Xeon).", "RPBE single point of a bulk crystal, in VASP, 2 runs (1 to 2 atoms): 26 to 37 s each on 16 vCPUs (AMD EPYC).", "PBEsol relaxation of a film, in VASP, which ended unfinished (11 atoms): 1,164 s on 16 vCPUs (AMD EPYC).", "r²SCAN relaxation of a molecule, in VASP, 2 runs (2 atoms): 20 to 36 s each on 16 vCPUs (Intel Xeon).", "r²SCAN single point of a molecule, in VASP (2 atoms): 18 s on 16 vCPUs (AMD EPYC).", "PBEsol single point of a film, in VASP (5 atoms): 43 s on 16 vCPUs (Intel Xeon).", "PBEsol relaxation of a molecule, in VASP, 2 runs (2 atoms): 10 to 11 s each on 16 vCPUs (Intel Xeon).", "PBEsol single point of a molecule, in VASP (2 atoms): 6 s on 16 vCPUs (Intel Xeon).", "RPBE single point of a film, in VASP (5 atoms): 50 s on 16 vCPUs (AMD EPYC).", "RPBE relaxation of a molecule, in VASP, 2 runs (2 atoms): 8 to 14 s each on 16 vCPUs (AMD EPYC).", "RPBE single point of a molecule, in VASP (2 atoms): 9 s on 16 vCPUs (AMD EPYC)."]}